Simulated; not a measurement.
{"formula": "C10H13Cl2NO4", "space_group": "P-1", "property": "effective masses", "method": {"name": "r²SCAN+rVV10 without spin–orbit coupling or phonons, as the bare bands' conductivity masses, averaged over each edge's carriers at 300 K", "program": "The DFT code and BoltzTraP2 26.3.1"}, "notes": ["A carrier's mass is the harmonic mean over directions.", "The distance to the next band is the least at one k-point, among the states within 0.1 eV of the edge.", "A density-of-states mass gives the effective density of states at 300 K, and can lie under the conductivity mass where a band isn't parabolic.", "Coordinates of k are in the reciprocal axes of the conventional cell."], "caution": "The crystal's structure or ground state is in some doubt; see the notes after the results.", "structure": {"cell": {"a": 8.922, "b": 8.935, "c": 9.341, "alpha": 101.33, "beta": 115.95, "gamma": 109.1}, "sites": [["C", "2i", 0.0434, 0.3324, 0.3171], ["C", "2i", 0.1233, 0.6318, 0.7465], ["C", "2i", 0.2206, 0.893, 0.4438], ["C", "2i", 0.2615, 0.8792, 0.2983], ["C", "2i", 0.2404, 0.3721, 0.0191], ["C", "2i", 0.2764, 0.4919, 0.9306], ["C", "2i", 0.2766, 0.0618, 0.5582], ["C", "2i", 0.346, 0.031, 0.2819], ["C", "2i", 0.3608, 0.2052, 0.5372], ["C", "2i", 0.4001, 0.1957, 0.3952], ["H", "2i", -0.0033, 0.4419, 0.811], ["H", "2i", 0.0301, 0.2401, 0.2105], ["H", "2i", 0.049, 0.277, 0.412], ["H", "2i", 0.1127, 0.5421, 0.6407], ["H", "2i", 0.1506, 0.633, 0.9807], ["H", "2i", 0.1119, 0.2501, 0.9275], ["H", "2i", 0.1748, 0.452, 0.3788], ["H", "2i", 0.2573, 0.7488, 0.8125], ["H", "2i", 0.274, 0.4288, 0.8166], ["H", "2i", 0.2277, 0.432, 0.1241], ["H", "2i", 0.3573, 0.3429, 0.0762], ["H", "2i", 0.4113, 0.609, 1.0193], ["H", "2i", 0.4593, 0.4472, 0.5973], ["O", "2i", 0.1373, 0.7585, 0.4513], ["O", "2i", 0.2111, 0.7295, 0.2031], ["O", "2i", 0.4087, 0.3598, 0.6367], ["O", "2i", 0.4767, 0.3348, 0.3875], ["N", "2i", 0.1278, 0.5485, 0.8708], ["Cl", "2i", 0.2265, 0.0774, 0.7171], ["Cl", "2i", 0.3812, 0.0188, 0.113]], "relaxed_in": "r²SCAN+rVV10", "starting_structure": "a measured one from the Crystallography Open Database"}, "values": {"electron_mass_mₑ": 14, "electron_masses_by_direction_mₑ": {"at 14° from b": 7.0, "at 18° from the normal to the bc plane": 22, "at 12° from c": 49}, "electron_density_of_states_mass_mₑ": 9.8, "effective_density_of_conduction_states_at_300_K_per_cm3": 7.7e+20, "conduction_bottom_at": "zone-boundary point k = (0, 0, 0.5)", "distance_to_the_next_conduction_band_eV": 0.01, "hole_mass_mₑ": 5.1, "hole_masses_by_direction_mₑ": {"along [10−1]": 2.4, "at 4° from [101]": 7.4, "at 3° from the normal to the ac plane": 28}, "hole_density_of_states_mass_mₑ": 4.9, "effective_density_of_valence_states_at_300_K_per_cm3": 2.8e+20, "valence_top_at": "zone-boundary point k = (0, 0.5, −0.5)", "distance_to_the_next_valence_band_eV": 0.09}, "ground_state": {"method": "r²SCAN+rVV10", "program": "dft", "energy_above_hull_meV_per_atom": 259, "magnetic_order": "none"}, "notes_on_the_results": {"notes": ["The remaining notes are on the crystal's structure and ground state.", "The crystal's relaxation moved far from the starting structure.", "Its volume ends 10% smaller than in the measured structure from which it began. The calculation leaves out thermal and zero-point expansion.", "In our tests on crystals of molecules, so narrow a gap in r²SCAN+rVV10 was typically 25 to 40% narrower than HSE06's, which may itself be too narrow."], "on_the_method": {"known_error": "We have no test on crystals of molecules or on bands as narrow as its electrons' and holes', whose masses depend strongly on the functional, and whose real carriers often hop as small polarons."}}, "run_times": {"this_property": ["r²SCAN+rVV10 single point with band energies, 4 runs (60 atoms, 3×3×3 k-mesh): from 15 s (bands at 61 k-points) to 86 s (bands at 320 k-points) on 16 vCPUs, summing to 2.7 min.", "BoltzTraP2, band interpolation and Boltzmann transport (60 atoms, 4 bands, 315 irreducible k-points): 3 s on 4 vCPUs (AMD EPYC).", "Together these used 43 vCPU-minutes."]}}